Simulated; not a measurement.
{"formula": "Pb3O(OH)2I2", "space_group": "C2/m", "property": "lattice thermal conductivity", "of": {"temperature_K": 600}, "method": {"name": "the phonons' Boltzmann equation with three-phonon, four-phonon and isotope scattering, and wave-like tunnelling between branches, on forces from r²SCAN", "program": "The DFT code, phono3py 4.13 and FourPhonon 1.3, with our own scripts for the force constants", "known_error": "In our tests near 300 K, some in PBEsol, crystals that were too anharmonic for this method or had imaginary modes came out at 0.3 to 4 times the measured value."}, "notes": ["The crystal is taken as perfectly ordered, and any mixing of its elements on one kind of site, as in a solid solution, would usually lower the conductivity, and greatly if their masses differ widely.", "An element's sites are numbered in the order in which the structure lists them.", "Wavevectors q are in the reciprocal axes of the conventional cell.", "The vibrations are calculated without spin–orbit coupling, which can shift them with such heavy atoms.", "The remaining notes are on the crystal's structure and ground state.", "The gap in r²SCAN is typically 20 to 30% too narrow, by our tests.", "With spin–orbit coupling a gap in r²SCAN is usually too narrow, so it needn't be nearer the real one than the gap without."], "caution": "Some of these results are doubtful; see the notes after them.", "values": {"conductivity_W_per_m_K": null}, "structure": {"cell": {"a": 13.623, "b": 6.027, "c": 12.373, "beta": 106.72}, "sites": [["Pb", "4i", 0.0613, 0, 0.889], ["Pb", "4i", 0.2027, 0, 0.351], ["Pb", "4i", 0.3818, 0, 0.8866], ["O", "4g", 0, 0.2485, 0], ["O", "8j", 0.0717, 0.238, 0.2486], ["H", "8j", 0.0362, 0.3018, 0.2984], ["I", "4i", 0.1549, 0, 0.5942], ["I", "4i", 0.2879, 0, 0.1331]], "relaxed_in": "r²SCAN", "starting_structure": "a calculated one from the Open Quantum Materials Database"}, "ground_state": {"method": "r²SCAN", "program": "dft", "energy_above_hull_meV_per_atom": 15, "magnetic_order": "none"}, "notes_on_the_results": {"notes": ["The conductivity isn't settled, since in displacements as large as thermal motion's at 600 K the cubic forces are 30.9% of the harmonic ones, and we trust force constants of the lattice at rest only up to 30%. The fitted force constants give no imaginary phonon.", "Its phonons' widths are on average 51.2% of their frequencies, counting none as over 100%, where we trust this perturbation theory only up to 8%. Without four-phonon scattering, whose calculated rates are unsure once they are so high, the mean width would be 13.2%. The solution itself came to 0.80 W/(m K), as a mean over directions. That and the figures below may be far off, and count as no values. In our tests, crystals that were too anharmonic mostly came out at 0.4 to 0.9 times their measured conductivities, but CuI at 4 times. The force constants were fitted to the forces in 70 randomly displaced supercells, with Born charges found by perturbation theory with r²SCAN.", "By direction, the solution came to 0.96 W/(m K) along a, 0.57 along b and 1.25 along c, and its principal values are 0.23, 0.57 and 1.60. The lowest lies 30° from the normal to b and c.", "The heat capacity is 1.53 MJ/(m³ K). In displacements as large as classical thermal motion's, the cubic forces are 31% of the harmonic ones. The strongest bonds set that figure, which says little of a loosely held atom. Over all the modes, most of which carry little heat, the phonons' widths are on average 51.2% of their frequencies, and would be 13.2% without four-phonon scattering. Four-phonon collisions make 55% of the scattering of those that carry the heat.", "Half of the heat is carried by phonons below 22 cm⁻¹, and nine tenths below 263, in a spectrum that reaches 3779 and whose widest gap runs from 701 to 3773. Half is carried by free paths of over 0.78 nm, in modes that hold 1.8% of the heat capacity. Half is carried by phonons that are faster than 1.0 km/s, and half by those that live longer than 0.81 ps. These medians follow whichever modes still carry the heat, so more scattering can raise them. Those figures are of the mean over directions. In the worst one, half of the heat is carried by modes that hold 0.48% of the heat capacity, and the carriers' velocities have a median component that way of 0.61 km/s, and their lifetimes a median of 1.2 ps. In the best, those are 0.26%, 0.78 km/s and 1.8 ps.", "By frequency, in steps of 50 cm⁻¹ from zero, the shares of the heat are 72, 10, 3, 2, 3 and 6%, with 5% above 300. By branch, counted from the lowest at each wavevector, the first 6 carry 17, 14, 24, 4, 5 and 2%, and the other 54 together 34%.", "These are the 8 modes with the largest shares of the heat on this mesh of 270 wavevectors, each with its number of equivalent wavevectors, its frequency, speed and lifetime, and their joint share: branch 3 at q = (0, 0, 1/5), ×2, 11 cm⁻¹, 1.8 km/s, 7.7 ps, 4.6%; branch 3 at q = (0, 1/9, 0), ×2, 18 cm⁻¹, 2.6 km/s, 2.1 ps, 2.9%; branch 3 at q = (0, 1/9, 1/5), ×4, 18 cm⁻¹, 2.2 km/s, 1.4 ps, 2.5%; branch 3 at q = (1/3, 1/9, −1/5), ×4, 21 cm⁻¹, 1.9 km/s, 1.5 ps, 2.3%; branch 3 at q = (1/3, 0, 0), ×2, 14 cm⁻¹, 1.5 km/s, 3.0 ps, 1.9%; branch 1 at q = (0, 1/9, 1/5), ×4, 7 cm⁻¹, 1.1 km/s, 3.8 ps, 1.6%; branch 1 at q = (0, 1/9, 0), ×2, 5 cm⁻¹, 1.1 km/s, 6.3 ps, 1.5%; branch 1 at q = (1/3, 0, −1/5), ×2, 9 cm⁻¹, 0.88 km/s, 6.8 ps, 1.5%. The modes nearest Γ also stand for the longer waves that the mesh misses, so their shares, and those of the lowest frequencies, depend on the mesh. The four-phonon rates are sampled at random, so the lifetime and share of a mode that is scattered mostly that way can be far off.", "It would be 13% higher without four-phonon scattering, the same with one isotope of each element, and the same by relaxation times, which treat every collision as resisting the flow. Tunnelling between modes gives 94% of it, or 0.75 W/(m K), which is left out of the shares of the heat above. In grains of 100 nm, whose walls scatter every phonon, it is 0.80 W/(m K), or 100% as much. That includes 0.75 W/(m K) of tunnelling, which was calculated again with the walls' scattering added to the modes' widths. Of the heat in those grains, tunnelling aside, half is carried below 23 cm⁻¹ and nine tenths below 270, and the lowest three branches carry 53%. With tunnelling, the conductivity within such a grain is 0.96 W/(m K) along a, 0.57 along b and 1.25 along c. Tunnelling isn't calculated again for the mean values without four-phonon scattering and with one isotope of each element, but is held at 0.75 W/(m K).", "By the fitted force constants, the lowest optical mode at Γ is 19 cm⁻¹, moving the atoms mostly along b, with 60% of its kinetic energy on I (58% on I1) and 36% on Pb (32% on Pb2); and the lowest mode of the waves that double the cell, at q = (0, 0, 1/2), is 7 cm⁻¹, moving the atoms mostly along b, with 63% of its kinetic energy on Pb (23% on Pb1 and 22% on Pb3) and 32% on I (19% on I1 and 13% on I2). Under 40 cm⁻¹ the fit can be off by tens of cm⁻¹, and can hide a weak instability. A mode can be low because its atoms are heavy, so these shares needn't show which atom is held most loosely.", "At 600 K its phonons are strongly damped. Heat then also shifts their frequencies, which is left out, and can change the value by a third or more. The widths and the four-phonon share may be too high, and the conductivity too low, since the crystal has stiff bonds, with phonons up to 3779 cm⁻¹, and where such bonds swing, as in a molecular ion, this method can overstate four-phonon scattering. Hydrogen's zero-point motion is large, and its effect on the force constants is left out. In our test, r²SCAN gave LiH 1.5 times its measured conductivity, and NaH 3 times a pressed pellet's.", "A separate calculation of its harmonic spectrum, by frozen waves, found no imaginary mode at its own wavevectors."]}, "run_times": {"this_property": ["Drawing of randomly displaced supercells: 2 s on 4 vCPUs (AMD EPYC).", "r²SCAN single point, 64 runs: from 10 s (60 atoms, 4 k-points) to 36 s (100 atoms, 6 k-points) on 16 vCPUs (AMD EPYC), summing to 16 min.", "r²SCAN single point, 10 runs: from 21 s to 26 s (both of those: 60 atoms, 2 k-points) on 4 vCPUs (AMD EPYC), summing to 4.0 min.", "r²SCAN DFPT permittivity and Born charges with their ground state (20 atoms, 36 k-points, further k-points of its own for the field's response): 27 s on 16 vCPUs (AMD EPYC).", "phono3py and FourPhonon, phonon Boltzmann transport with three-phonon scattering and randomly sampled four-phonon processes, after a fit of force constants to given forces (20 atoms, 270 three-phonon q-points): 4.7 min on 16 vCPUs (AMD EPYC).", "Together these used 5.9 vCPU-hours."]}}